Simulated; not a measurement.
{"formula": "Y3Si6N11", "space_group": "P4bm", "property": "shifts of the vibrations at Γ with pressure", "method": {"name": "harmonic modes at Γ, from force constants by perturbation theory in r²SCAN, in cells with 2% less and more volume, with the shape and atoms relaxed", "program": "The DFT code, with our own scripts for the modes and their slopes", "known_error": "In our tests on 14 insulators without moments, half of 62 measured slopes, all under 10 cm⁻¹ per GPa, were met within 0.4, and nine in ten within 1.1."}, "notes": ["A Grüneisen parameter is −d ln ν/d ln V, and a slope is that times the frequency over the bulk modulus, both at zero pressure and 0 K.", "In our tests, two codes' Grüneisen parameters differed by up to 0.15 for lines above 170 cm⁻¹, and mostly by up to 0.4 for those from 90 to 150, and none under 90 was compared. For a line near 90 cm⁻¹ that pressure softens fast, they were −5.9 and −4.4.", "Polar modes are taken at their transverse frequencies.", "The remaining notes are on the crystal's structure and ground state.", "The gap in r²SCAN is typically 20 to 30% too narrow, by our tests."], "structure": {"cell": {"a": 9.9, "c": 4.85}, "sites": [["Y", "2a", 0, 0, 0], ["Y", "4c", 0.1826, 0.6826, 0.0128], ["Si", "4c", 0.3809, 0.8809, 0.07], ["Si", "8d", 0.0798, 0.2083, 0.5579], ["N", "2b", 0.5, 0, 0.1012], ["N", "4c", 0.3476, 0.8476, 0.7218], ["N", "8d", 0.0791, 0.2235, 0.2036], ["N", "8d", 0.0793, 0.8189, 0.6799]], "relaxed_in": "r²SCAN", "starting_structure": "a calculated one from the Materials Project"}, "values": {"highest_mode_slope_cm-1_per_GPa": 8.3, "highest_mode_gruneisen_parameter": 1.07, "least_gruneisen_parameter_of_modes_from_50_cm-1": -0.8, "modes": [{"frequency_cm-1": 92, "symmetry": "E", "allowed_in": "Raman and infrared", "gruneisen_parameter": 0.5, "slope_cm-1_per_GPa": 0.3, "kinetic_energy_and_motion": "Y 75%, N 16%"}, {"frequency_cm-1": 106, "symmetry": "B2", "allowed_in": "Raman", "gruneisen_parameter": -0.8, "slope_cm-1_per_GPa": -0.5, "kinetic_energy_and_motion": "Y 91%"}, {"frequency_cm-1": 108, "symmetry": "B1", "allowed_in": "Raman", "gruneisen_parameter": 1.4, "slope_cm-1_per_GPa": 1.0, "kinetic_energy_and_motion": "Y 76%, N 18%"}, {"frequency_cm-1": 124, "symmetry": "A2", "allowed_in": "neither Raman nor infrared", "gruneisen_parameter": 1.1, "slope_cm-1_per_GPa": 0.9, "kinetic_energy_and_motion": "Y 78%, N 15%"}, {"frequency_cm-1": 127, "symmetry": "E", "allowed_in": "Raman and infrared", "gruneisen_parameter": 1.8, "slope_cm-1_per_GPa": 1.5, "kinetic_energy_and_motion": "Y 84%"}, {"frequency_cm-1": 137, "symmetry": "A1", "allowed_in": "Raman and infrared", "gruneisen_parameter": -0.1, "slope_cm-1_per_GPa": -0.1, "kinetic_energy_and_motion": "Y 86%"}, {"frequency_cm-1": 158, "symmetry": "A2", "allowed_in": "neither Raman nor infrared", "gruneisen_parameter": 1.4, "slope_cm-1_per_GPa": 1.4, "kinetic_energy_and_motion": "Y 90%"}, {"frequency_cm-1": 165, "symmetry": "A1", "allowed_in": "Raman and infrared", "gruneisen_parameter": 0.8, "slope_cm-1_per_GPa": 0.9, "kinetic_energy_and_motion": "Y 86%"}, {"frequency_cm-1": 173, "symmetry": "E", "allowed_in": "Raman and infrared", "gruneisen_parameter": 1.34, "slope_cm-1_per_GPa": 1.5, "kinetic_energy_and_motion": "Y 56%, N 27%, Si 18%"}, {"frequency_cm-1": 176, "symmetry": "E", "allowed_in": "Raman and infrared", "gruneisen_parameter": 1.39, "slope_cm-1_per_GPa": 1.6, "kinetic_energy_and_motion": "N 45%, Y 39%, Si 16%"}, {"frequency_cm-1": 192, "symmetry": "E", "allowed_in": "Raman and infrared", "gruneisen_parameter": 1.56, "slope_cm-1_per_GPa": 2.0, "kinetic_energy_and_motion": "Y 70%, N 24%"}, {"frequency_cm-1": 202, "symmetry": "B1", "allowed_in": "Raman", "gruneisen_parameter": -0.21, "slope_cm-1_per_GPa": -0.3, "kinetic_energy_and_motion": "N 69%, Y 16%, Si 15%"}, {"frequency_cm-1": 207, "symmetry": "B2", "allowed_in": "Raman", "gruneisen_parameter": 0.71, "slope_cm-1_per_GPa": 1.0, "kinetic_energy_and_motion": "Y 85%"}, {"frequency_cm-1": 209, "symmetry": "A1", "allowed_in": "Raman and infrared", "gruneisen_parameter": -0.27, "slope_cm-1_per_GPa": -0.4, "kinetic_energy_and_motion": "Y 37%, N 36%, Si 27%"}, {"frequency_cm-1": 213, "symmetry": "E", "allowed_in": "Raman and infrared", "gruneisen_parameter": 1.96, "slope_cm-1_per_GPa": 2.7, "kinetic_energy_and_motion": "Y 41%, N 30%, Si 29%"}, {"frequency_cm-1": 215, "symmetry": "A1", "allowed_in": "Raman and infrared", "gruneisen_parameter": 0.36, "slope_cm-1_per_GPa": 0.5, "kinetic_energy_and_motion": "Y 38%, N 32%, Si 30%"}, {"frequency_cm-1": 220, "symmetry": "A2", "allowed_in": "neither Raman nor infrared", "gruneisen_parameter": 1.07, "slope_cm-1_per_GPa": 1.5, "kinetic_energy_and_motion": "N 54%, Si 31%"}, {"frequency_cm-1": 220, "symmetry": "B2", "allowed_in": "Raman", "gruneisen_parameter": 0.36, "slope_cm-1_per_GPa": 0.5, "kinetic_energy_and_motion": "Si 49%, N 43%"}, {"frequency_cm-1": 221, "symmetry": "E", "allowed_in": "Raman and infrared", "gruneisen_parameter": 0.66, "slope_cm-1_per_GPa": 0.9, "kinetic_energy_and_motion": "Y 59%, N 23%, Si 18%"}, {"frequency_cm-1": 223, "symmetry": "B1", "allowed_in": "Raman", "gruneisen_parameter": 1.77, "slope_cm-1_per_GPa": 2.6, "kinetic_energy_and_motion": "N 60%, Si 36%"}, {"frequency_cm-1": 257, "symmetry": "B2", "allowed_in": "Raman", "gruneisen_parameter": 0.15, "slope_cm-1_per_GPa": 0.3, "kinetic_energy_and_motion": "N 83%"}, {"frequency_cm-1": 264, "symmetry": "E", "allowed_in": "Raman and infrared", "gruneisen_parameter": 0.98, "slope_cm-1_per_GPa": 1.7, "kinetic_energy_and_motion": "N 66%, Si 30%"}, {"frequency_cm-1": 288, "symmetry": "A1", "allowed_in": "Raman and infrared", "gruneisen_parameter": 1.6, "slope_cm-1_per_GPa": 3.0, "kinetic_energy_and_motion": "N 88%"}, {"frequency_cm-1": 293, "symmetry": "E", "allowed_in": "Raman and infrared", "gruneisen_parameter": 0.62, "slope_cm-1_per_GPa": 1.2, "kinetic_energy_and_motion": "N 61%, Si 34%"}, {"frequency_cm-1": 297, "symmetry": "B2", "allowed_in": "Raman", "gruneisen_parameter": 0.67, "slope_cm-1_per_GPa": 1.3, "kinetic_energy_and_motion": "N 85%"}, {"frequency_cm-1": 299, "symmetry": "B1", "allowed_in": "Raman", "gruneisen_parameter": 0.54, "slope_cm-1_per_GPa": 1.1, "kinetic_energy_and_motion": "N 64%, Si 34%"}, {"frequency_cm-1": 307, "symmetry": "A2", "allowed_in": "neither Raman nor infrared", "gruneisen_parameter": 0.7, "slope_cm-1_per_GPa": 1.4, "kinetic_energy_and_motion": "N 56%, Si 34%"}, {"frequency_cm-1": 317, "symmetry": "E", "allowed_in": "Raman and infrared", "gruneisen_parameter": 0.34, "slope_cm-1_per_GPa": 0.7, "kinetic_energy_and_motion": "N 51%, Si 44%"}, {"frequency_cm-1": 334, "symmetry": "A2", "allowed_in": "neither Raman nor infrared", "gruneisen_parameter": 0.68, "slope_cm-1_per_GPa": 1.5, "kinetic_energy_and_motion": "Si 63%, N 33%"}, {"frequency_cm-1": 360, "symmetry": "B2", "allowed_in": "Raman", "gruneisen_parameter": 1.19, "slope_cm-1_per_GPa": 2.8, "kinetic_energy_and_motion": "N 59%, Si 37%"}, {"frequency_cm-1": 373, "symmetry": "E", "allowed_in": "Raman and infrared", "gruneisen_parameter": 0.51, "slope_cm-1_per_GPa": 1.2, "kinetic_energy_and_motion": "N 56%, Si 41%"}, {"frequency_cm-1": 396, "symmetry": "E", "allowed_in": "Raman and infrared", "gruneisen_parameter": -0.04, "slope_cm-1_per_GPa": -0.1, "kinetic_energy_and_motion": "N 91%"}, {"frequency_cm-1": 400, "symmetry": "A1", "allowed_in": "Raman and infrared", "gruneisen_parameter": 0.21, "slope_cm-1_per_GPa": 0.6, "kinetic_energy_and_motion": "N 89%"}, {"frequency_cm-1": 403, "symmetry": "A2", "allowed_in": "neither Raman nor infrared", "gruneisen_parameter": 0.36, "slope_cm-1_per_GPa": 0.9, "kinetic_energy_and_motion": "N 54%, Si 46%"}, {"frequency_cm-1": 408, "symmetry": "B2", "allowed_in": "Raman", "gruneisen_parameter": 0.2, "slope_cm-1_per_GPa": 0.5, "kinetic_energy_and_motion": "N 71%, Si 27%"}, {"frequency_cm-1": 418, "symmetry": "B1", "allowed_in": "Raman", "gruneisen_parameter": 0.75, "slope_cm-1_per_GPa": 2.0, "kinetic_energy_and_motion": "Si 53%, N 47%"}, {"frequency_cm-1": 418, "symmetry": "E", "allowed_in": "Raman and infrared", "gruneisen_parameter": 0.59, "slope_cm-1_per_GPa": 1.6, "kinetic_energy_and_motion": "N 65%, Si 30%"}, {"frequency_cm-1": 437, "symmetry": "B1", "allowed_in": "Raman", "gruneisen_parameter": 0.34, "slope_cm-1_per_GPa": 1.0, "kinetic_energy_and_motion": "Si 80%, N 19%"}, {"frequency_cm-1": 451, "symmetry": "E", "allowed_in": "Raman and infrared", "gruneisen_parameter": 0.31, "slope_cm-1_per_GPa": 0.9, "kinetic_energy_and_motion": "N 54%, Si 45%"}, {"frequency_cm-1": 453, "symmetry": "A2", "allowed_in": "neither Raman nor infrared", "gruneisen_parameter": 0.46, "slope_cm-1_per_GPa": 1.4, "kinetic_energy_and_motion": "Si 56%, N 42%"}, {"frequency_cm-1": 456, "symmetry": "A1", "allowed_in": "Raman and infrared", "gruneisen_parameter": 0.31, "slope_cm-1_per_GPa": 0.9, "kinetic_energy_and_motion": "N 70%, Si 29%"}, {"frequency_cm-1": 477, "symmetry": "A1", "allowed_in": "Raman and infrared", "gruneisen_parameter": 0.13, "slope_cm-1_per_GPa": 0.4, "kinetic_energy_and_motion": "N 57%, Si 42%"}, {"frequency_cm-1": 479, "symmetry": "E", "allowed_in": "Raman and infrared", "gruneisen_parameter": 0.26, "slope_cm-1_per_GPa": 0.8, "kinetic_energy_and_motion": "Si 50%, N 50%"}, {"frequency_cm-1": 505, "symmetry": "E", "allowed_in": "Raman and infrared", "gruneisen_parameter": 0.45, "slope_cm-1_per_GPa": 1.5, "kinetic_energy_and_motion": "N 63%, Si 36%"}, {"frequency_cm-1": 506, "symmetry": "B1", "allowed_in": "Raman", "gruneisen_parameter": 0.51, "slope_cm-1_per_GPa": 1.7, "kinetic_energy_and_motion": "N 87%"}, {"frequency_cm-1": 508, "symmetry": "B2", "allowed_in": "Raman", "gruneisen_parameter": 0.52, "slope_cm-1_per_GPa": 1.7, "kinetic_energy_and_motion": "N 87%"}, {"frequency_cm-1": 521, "symmetry": "B2", "allowed_in": "Raman", "gruneisen_parameter": 0.63, "slope_cm-1_per_GPa": 2.1, "kinetic_energy_and_motion": "N 56%, Si 44%"}, {"frequency_cm-1": 524, "symmetry": "E", "allowed_in": "Raman and infrared", "gruneisen_parameter": 0.34, "slope_cm-1_per_GPa": 1.2, "kinetic_energy_and_motion": "N 50%, Si 48%"}, {"frequency_cm-1": 557, "symmetry": "E", "allowed_in": "Raman and infrared", "gruneisen_parameter": 0.58, "slope_cm-1_per_GPa": 2.1, "kinetic_energy_and_motion": "N 67%, Si 32%"}, {"frequency_cm-1": 559, "symmetry": "A1", "allowed_in": "Raman and infrared", "gruneisen_parameter": 0.83, "slope_cm-1_per_GPa": 3.0, "kinetic_energy_and_motion": "N 50%, Si 49%"}, {"frequency_cm-1": 559, "symmetry": "B2", "allowed_in": "Raman", "gruneisen_parameter": 0.48, "slope_cm-1_per_GPa": 1.8, "kinetic_energy_and_motion": "Si 63%, N 37%"}, {"frequency_cm-1": 583, "symmetry": "A2", "allowed_in": "neither Raman nor infrared", "gruneisen_parameter": 0.19, "slope_cm-1_per_GPa": 0.7, "kinetic_energy_and_motion": "N 65%, Si 35%"}, {"frequency_cm-1": 590, "symmetry": "E", "allowed_in": "Raman and infrared", "gruneisen_parameter": 0.74, "slope_cm-1_per_GPa": 2.9, "kinetic_energy_and_motion": "Si 60%, N 39%"}, {"frequency_cm-1": 590, "symmetry": "A1", "allowed_in": "Raman and infrared", "gruneisen_parameter": 0.41, "slope_cm-1_per_GPa": 1.6, "kinetic_energy_and_motion": "N 69%, Si 29%"}, {"frequency_cm-1": 643, "symmetry": "A2", "allowed_in": "neither Raman nor infrared", "gruneisen_parameter": 0.9, "slope_cm-1_per_GPa": 3.8, "kinetic_energy_and_motion": "N 82%, Si 18%"}, {"frequency_cm-1": 662, "symmetry": "B2", "allowed_in": "Raman", "gruneisen_parameter": 0.95, "slope_cm-1_per_GPa": 4.1, "kinetic_energy_and_motion": "Si 76%, N 23%"}, {"frequency_cm-1": 665, "symmetry": "E", "allowed_in": "Raman and infrared", "gruneisen_parameter": 0.89, "slope_cm-1_per_GPa": 3.9, "kinetic_energy_and_motion": "N 56%, Si 43%"}, {"frequency_cm-1": 688, "symmetry": "A1", "allowed_in": "Raman and infrared", "gruneisen_parameter": 0.82, "slope_cm-1_per_GPa": 3.7, "kinetic_energy_and_motion": "Si 55%, N 45%"}, {"frequency_cm-1": 691, "symmetry": "B1", "allowed_in": "Raman", "gruneisen_parameter": 0.9, "slope_cm-1_per_GPa": 4.1, "kinetic_energy_and_motion": "Si 65%, N 35%; stretches Si–N"}, {"frequency_cm-1": 694, "symmetry": "E", "allowed_in": "Raman and infrared", "gruneisen_parameter": 0.85, "slope_cm-1_per_GPa": 3.9, "kinetic_energy_and_motion": "N 56%, Si 43%; stretches Si–N"}, {"frequency_cm-1": 702, "symmetry": "B1", "allowed_in": "Raman", "gruneisen_parameter": 1.07, "slope_cm-1_per_GPa": 4.9, "kinetic_energy_and_motion": "N 52%, Si 47%; stretches Si–N"}, {"frequency_cm-1": 702, "symmetry": "A1", "allowed_in": "Raman and infrared", "gruneisen_parameter": 0.7, "slope_cm-1_per_GPa": 3.2, "kinetic_energy_and_motion": "Si 68%, N 31%"}, {"frequency_cm-1": 730, "symmetry": "E", "allowed_in": "Raman and infrared", "gruneisen_parameter": 0.98, "slope_cm-1_per_GPa": 4.7, "kinetic_energy_and_motion": "Si 54%, N 46%; stretches Si–N"}, {"frequency_cm-1": 736, "symmetry": "E", "allowed_in": "Raman and infrared", "gruneisen_parameter": 0.97, "slope_cm-1_per_GPa": 4.7, "kinetic_energy_and_motion": "N 53%, Si 47%; stretches Si–N"}, {"frequency_cm-1": 742, "symmetry": "B2", "allowed_in": "Raman", "gruneisen_parameter": 0.92, "slope_cm-1_per_GPa": 4.4, "kinetic_energy_and_motion": "Si 59%, N 41%; stretches Si–N"}, {"frequency_cm-1": 760, "symmetry": "A2", "allowed_in": "neither Raman nor infrared", "gruneisen_parameter": 0.95, "slope_cm-1_per_GPa": 4.7, "kinetic_energy_and_motion": "N 54%, Si 46%; stretches Si–N"}, {"frequency_cm-1": 779, "symmetry": "B2", "allowed_in": "Raman", "gruneisen_parameter": 0.97, "slope_cm-1_per_GPa": 4.9, "kinetic_energy_and_motion": "N 54%, Si 46%; stretches Si–N"}, {"frequency_cm-1": 784, "symmetry": "A1", "allowed_in": "Raman and infrared", "gruneisen_parameter": 0.99, "slope_cm-1_per_GPa": 5.1, "kinetic_energy_and_motion": "N 51%, Si 49%; stretches Si–N"}, {"frequency_cm-1": 873, "symmetry": "B1", "allowed_in": "Raman", "gruneisen_parameter": 1.0, "slope_cm-1_per_GPa": 5.7, "kinetic_energy_and_motion": "N 74%, Si 26%; stretches Si–N"}, {"frequency_cm-1": 874, "symmetry": "E", "allowed_in": "Raman and infrared", "gruneisen_parameter": 1.12, "slope_cm-1_per_GPa": 6.4, "kinetic_energy_and_motion": "N 80%, Si 20%; stretches Si–N"}, {"frequency_cm-1": 875, "symmetry": "A1", "allowed_in": "Raman and infrared", "gruneisen_parameter": 1.13, "slope_cm-1_per_GPa": 6.5, "kinetic_energy_and_motion": "N 80%, Si 20%; stretches Si–N"}, {"frequency_cm-1": 880, "symmetry": "B2", "allowed_in": "Raman", "gruneisen_parameter": 1.05, "slope_cm-1_per_GPa": 6.0, "kinetic_energy_and_motion": "N 80%, Si 20%; stretches Si–N"}, {"frequency_cm-1": 901, "symmetry": "E", "allowed_in": "Raman and infrared", "gruneisen_parameter": 0.98, "slope_cm-1_per_GPa": 5.8, "kinetic_energy_and_motion": "N 75%, Si 24%; stretches Si–N"}, {"frequency_cm-1": 918, "symmetry": "B1", "allowed_in": "Raman", "gruneisen_parameter": 0.84, "slope_cm-1_per_GPa": 5.1, "kinetic_energy_and_motion": "N 83%, Si 17%; stretches Si–N"}, {"frequency_cm-1": 925, "symmetry": "E", "allowed_in": "Raman and infrared", "gruneisen_parameter": 0.8, "slope_cm-1_per_GPa": 4.8, "kinetic_energy_and_motion": "N 84%, Si 16%; stretches Si–N"}, {"frequency_cm-1": 932, "symmetry": "A2", "allowed_in": "neither Raman nor infrared", "gruneisen_parameter": 0.89, "slope_cm-1_per_GPa": 5.5, "kinetic_energy_and_motion": "N 85%; stretches Si–N"}, {"frequency_cm-1": 936, "symmetry": "E", "allowed_in": "Raman and infrared", "gruneisen_parameter": 0.69, "slope_cm-1_per_GPa": 4.2, "kinetic_energy_and_motion": "N 87%; stretches Si–N"}, {"frequency_cm-1": 956, "symmetry": "B2", "allowed_in": "Raman", "gruneisen_parameter": 0.65, "slope_cm-1_per_GPa": 4.1, "kinetic_energy_and_motion": "N 85%, Si 15%; stretches Si–N"}, {"frequency_cm-1": 969, "symmetry": "A1", "allowed_in": "Raman and infrared", "gruneisen_parameter": 0.67, "slope_cm-1_per_GPa": 4.3, "kinetic_energy_and_motion": "N 82%, Si 18%; stretches Si–N"}, {"frequency_cm-1": 976, "symmetry": "A2", "allowed_in": "neither Raman nor infrared", "gruneisen_parameter": 0.87, "slope_cm-1_per_GPa": 5.6, "kinetic_energy_and_motion": "N 80%, Si 20%; stretches Si–N"}, {"frequency_cm-1": 980, "symmetry": "A2", "allowed_in": "neither Raman nor infrared", "gruneisen_parameter": 0.87, "slope_cm-1_per_GPa": 5.6, "kinetic_energy_and_motion": "N 73%, Si 27%; stretches Si–N"}, {"frequency_cm-1": 992, "symmetry": "A1", "allowed_in": "Raman and infrared", "gruneisen_parameter": 0.89, "slope_cm-1_per_GPa": 5.8, "kinetic_energy_and_motion": "N 81%, Si 19%; stretches Si–N"}, {"frequency_cm-1": 1034, "symmetry": "E", "allowed_in": "Raman and infrared", "gruneisen_parameter": 0.81, "slope_cm-1_per_GPa": 5.5, "kinetic_energy_and_motion": "N 86%; stretches Si–N"}, {"frequency_cm-1": 1042, "symmetry": "B1", "allowed_in": "Raman", "gruneisen_parameter": 0.72, "slope_cm-1_per_GPa": 4.9, "kinetic_energy_and_motion": "N 90%; stretches Si–N"}, {"frequency_cm-1": 1052, "symmetry": "E", "allowed_in": "Raman and infrared", "gruneisen_parameter": 0.81, "slope_cm-1_per_GPa": 5.6, "kinetic_energy_and_motion": "N 82%, Si 18%; stretches Si–N"}, {"frequency_cm-1": 1084, "symmetry": "B2", "allowed_in": "Raman", "gruneisen_parameter": 0.7, "slope_cm-1_per_GPa": 5.0, "kinetic_energy_and_motion": "N 82%, Si 18%; stretches Si–N"}, {"frequency_cm-1": 1194, "symmetry": "E", "allowed_in": "Raman and infrared", "gruneisen_parameter": 1.07, "slope_cm-1_per_GPa": 8.3, "kinetic_energy_and_motion": "N 82%, Si 18%; stretches Si–N"}], "bulk_modulus_GPa": 153, "percent_change_of_axes_for_1_percent_of_volume": {"a": 0.32, "c": 0.35}}, "ground_state": {"method": "r²SCAN", "program": "dft", "energy_above_hull_meV_per_atom": 0, "magnetic_order": "none"}, "notes_on_the_results": {"notes": ["A separate calculation of its harmonic spectrum, by frozen waves, found no imaginary mode at its own wavevectors."]}, "run_times": {"this_property": ["r²SCAN relaxation in a fixed cell, 5 runs (40 atoms, 80 k-points): from 27 s (3 steps) to 51 s (2 steps) on 16 vCPUs (AMD EPYC), summing to 3.3 min.", "r²SCAN DFPT Γ-point phonons with their ground state, 3 runs (40 atoms, 24 k-points): 82 to 90 s each on 16 vCPUs (AMD EPYC), summing to 4.4 min.", "Together these used 2.0 vCPU-hours."]}}